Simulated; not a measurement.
{"formula": "YAsO4", "space_group": "I4_1/amd", "property": "relaxed structure and ground state", "method": {"name": "r²SCAN", "program": "ABINIT 10.8.3", "in_general": "The crystal is relaxed with density functional theory in ABINIT, a plane-wave PAW code, using r²SCAN, a meta-GGA functional, with spin. DFT starts from a learned potential's guess (PET-MAD or PET-OMat) where that lies near the starting structure, and from the starting structure too where the guess goes far. A few collinear magnetic orders are tried wherever a moment survives, and the relaxation keeps the starting symmetry unless such an order lowers it. All this is at 0 K, for perfectly ordered crystals, without zero-point energy, spin–orbit coupling, a Hubbard U or long-range dispersion forces. ABINIT's PAW files are the JTH set, which was made with PBE.", "caveats": ["With this program's PAW files, the formation energies of some oxides, nitrides and fluorides lay 0.04 to 0.07 eV per atom from another program's in tests."]}, "structure": {"origin_choice": 2, "cell": {"a": 7.065, "c": 6.303}, "sites": [["Y", "4a", 0, 0.75, 0.125], ["As", "4b", 0, 0.25, 0.375], ["O", "16h", 0, 0.0685, 0.2005]], "relaxed_in": "r²SCAN", "starting_structure": "a calculated one from the Materials Project", "before_relaxation": {"space_group": "I4_1/amd", "origin_choice": 2, "cell": {"a": 7.068, "c": 6.311}, "sites": [["Y", "4a", 0, 0.75, 0.125], ["As", "4b", 0, 0.25, 0.375], ["O", "16h", 0, 0.0682, 0.2]]}}, "values": {"volume_Å3_per_atom": 13.11, "density_g_per_cm3": 4.81, "formation_energy_eV_per_atom": -2.61, "band_gap_eV": 4.83, "least_direct_gap_eV": 4.83, "magnetic_order": "none"}, "notes_on_the_results": {"notes": ["Relaxed YAsO₄: space group I4_1/amd, 12 atoms in the primitive cell, 13.11 Å³ per atom, 4.81 g/cm³", "Neighbours: Y has 8 O (4 at 2.30 and 4 at 2.42 Å). As has 4 O at 1.69 Å [AsO₄ tetrahedron, angles 99 to 115°]. O has 1 As at 1.69 Å and 2 Y at 2.30 and 2.42 Å. The shortest Y–Y distance is 3.87 Å.", "Formation energy: −2.610 eV per atom, from hcp Y (space group P6_3/mmc, ferromagnetic in r²SCAN, unlike the real metal; the moments lower it by about 40 meV per atom), black As (space group Cmce, not its usual form) and O₂ molecules.", "Magnetism: no moments survive from a start with parallel spins.", "Band gap (r²SCAN): 4.83 eV, direct, at Γ."]}, "run_times": {"this_calculation": ["ABINIT, r²SCAN single point, 2 runs (12 atoms): 88 s (3×3×3 k-mesh, spin-polarised, light settings) and 1.9 min (5×5×5 k-mesh) on 16 vCPUs (AMD EPYC).", "The learned potential PET-OMat, finite-difference Hessian to precondition DFT's relaxation (12 atoms): 10 s on 4 vCPUs (AMD EPYC).", "ABINIT, r²SCAN relaxation (12 atoms, 3×3×3 k-mesh, 2 steps): 2.1 min on 16 vCPUs (AMD EPYC).", "ABINIT, r²SCAN single point with band energies (12 atoms, 4×4×4 k-mesh, bands at 79 k-points): 3.0 min on 16 vCPUs (AMD EPYC).", "Together these used 2.3 vCPU-hours."]}}